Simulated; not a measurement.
{"formula": "CaPuCl6", "space_group": "R-3", "property": "band gap", "method": {"name": "HSE06, without phonons or spin–orbit coupling", "program": "dft", "known_error": "We have no test on such magnets, and in our tests on four magnetic dioxides of actinides HSE06 missed the measured gap by 0.3 eV on average."}, "notes": ["The least direct gap is taken within one spin.", "Spin–orbit coupling, which is left out, splits a partly filled f shell, and may change this gap markedly.", "Coordinates of k are in the reciprocal axes of the conventional cell.", "The remaining notes are on the crystal's structure and ground state.", "A partly filled 5f shell has several states in r²SCAN, and a calculation can end in one that is up to 0.1 eV per atom above the lowest, with another gap and another ranking of the magnetic orders.", "r²SCAN puts the filled 5f levels of plutonium too high and the empty ones too low, so the real gap may be much wider than r²SCAN's, as it was by 1.5 to 2 eV in our tests of three dioxides.", "r²SCAN+rVV10 can choose the wrong magnetic order, or give one to a crystal that really has none."], "caution": "The crystal's structure or ground state is in some doubt; see the notes after the results.", "values": {"band_gap_eV": 2.7, "gap_type": "indirect", "valence_top_at": "Γ", "conduction_bottom_at": "zone-boundary point k = (0, 0, 1.5)", "least_direct_gap_eV": 2.81, "least_direct_gap_at": "zone-boundary point k = (0.5, 0, 0.5)", "band_gap_with_spin_orbit_eV": null}, "structure": {"cell": {"a": 6.439, "c": 18.705}, "sites": [["Ca", "3a", 0, 0, 0], ["Pu", "3b", 0, 0, 0.5], ["Cl", "18f", -0.0134, 0.3182, 0.5827]], "relaxed_in": "r²SCAN+rVV10", "starting_structure": "a calculated one from the Alexandria database"}, "ground_state": {"method": "r²SCAN+rVV10", "program": "dft", "energy_above_hull_meV_per_atom": 26, "band_gap_eV": 1.1, "band_gap_with_spin_orbit_eV": 1.2, "magnetic_order": "ferromagnetic", "kind_of_order_is_decided_in_this_method": false}, "notes_on_the_results": {"notes": ["Both edges belong to the majority spin.", "HSE06 with spin–orbit coupling isn't set up here for magnets. The change that the coupling makes in r²SCAN+rVV10 would leave a gap of 2.80 eV, but what it does to this partly filled shell there needn't hold in HSE06.", "The remaining notes are on the crystal's structure and ground state.", "The ground state's moments on plutonium are the spins alone, without the orbital moments that spin–orbit coupling brings. The real moments on plutonium, and their order, may be quite different, or they may vanish.", "The magnetic order is undecided, since the lowest states are too close to rank with confidence.", "The gap depends on the order: in r²SCAN+rVV10 and on the same k-points, another state, with opposed spins and no net moment, has a gap that is 0.09 eV wider."]}, "run_times": {"this_property": ["HSE06 single point with band energies, 2 runs (8 atoms, 50 k-points, bands at 2 k-points, spin-polarised): 2.5 to 3.5 min each on 16 vCPUs (Intel Xeon).", "PBEsol+U single point, 2 runs (8 atoms, 16 k-points, spin-polarised): 8 to 10 s each on 4 vCPUs (Intel Xeon).", "PBEsol+U search for the lowest filling of the orbitals (8 atoms, 16 k-points, spin-polarised, light settings): 2.4 min on 4 vCPUs (Intel Xeon).", "Together these used 1.8 vCPU-hours."]}}